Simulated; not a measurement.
{"formula": "Ca2Pd3Ge4Si", "space_group": "P-4m2", "property": "relaxed structure and formation energy", "method": {"name": "r²SCAN", "program": "dft", "known_error": "On alloys and other crystals with few anions or none in our tests, it missed measured formation enthalpies by 0.05 eV per atom and volumes by 1.5% on average. Its competing phases and elements may have used any of our builds. Put on one zero, their energies agreed within 0.13 meV per atom in nine of ten, but about one magnetic run in fifty ended in another state."}, "notes": ["A learned potential took the relaxation's first steps, and DFT finished it. No distortion of lower symmetry was looked for, except any that an order of spins or orbitals brings, so the crystal may be unstable against one.", "The hull is built from a list of measured and predicted phases of these elements, in the same method. Most of those were relaxed by a learned potential and then loosely by DFT, which in a few left the potential's cell as it was.", "In our tests the cohesive energies of 22 transition metals missed by 0.4 eV per atom on average, and a compound carries its elements' errors in proportion.", "The states at the Fermi level are averaged over about 0.1 eV.", "A label such as Pd1 counts that element's sites, in the structure's order.", "Our list of phases has no other structure of this formula, so none was compared."], "values": {"formation_energy_eV_per_atom": -0.571, "energy_above_hull_meV_per_atom": 87, "cohesive_energy_eV_per_atom": 4.24, "band_gap_eV": 0.0, "states_at_fermi_level_per_eV_per_atom": 0.36, "unenhanced_sommerfeld_coefficient_mJ_per_K2_per_mol_of_atoms": 0.85, "density_g_per_cm3": 6.44, "volume_Å3_per_atom": 18.52, "magnetic_order": "none", "dimensions_of_bonding": 3, "is_polar": false, "nearest_neighbours_Å": {"Pd–Ge": 2.46, "Ge–Si": 2.57, "Ca–Ge": 3.13}, "neighbours": {"Ca": "8 Ge (4 at 3.13 and 4 at 3.45 Å), 6 Pd (4 at 3.14 and 2 at 3.45 Å) and 2 Si at 3.45 Å", "Pd1": "4 Ge at 2.57 Å, 4 Si at 2.88 Å and 4 Ca at 3.45 Å", "Pd2": "5 Ge (1 at 2.46 and 4 at 2.56 Å) and 4 Ca at 3.14 Å", "Ge1 and Ge2": "4 Pd at 2.56 Å, 4 Ge at 2.88 Å and 4 Ca at 3.45 Å [distorted cuboctahedron]", "Ge3": "3 Pd (1 at 2.46 and 2 at 2.57 Å), 2 Si at 2.57 Å and 4 Ca at 3.13 Å", "Si": "4 Ge at 2.57 Å, 4 Pd at 2.88 Å and 4 Ca at 3.45 Å"}, "lowest_mixture_of_other_formulas": [{"formula": "CaPd2GeSi", "space_group": "I4mm", "share_of_atoms": 0.5, "formation_energy_eV_per_atom": -0.774, "structure_is_by_analogy": true}, {"formula": "Ca2PdGe3", "space_group": "P6/mmm", "share_of_atoms": 0.2, "formation_energy_eV_per_atom": -0.746}, {"formula": "CaPd2Ge2", "space_group": "I4/mmm", "share_of_atoms": 0.167, "formation_energy_eV_per_atom": -0.729, "structure_is_from": "the Materials Project"}, {"formula": "Ge", "share_of_atoms": 0.133}], "energy_above_that_mixture_meV_per_atom": 87}, "structure": {"cell": {"a": 4.076, "c": 11.147}, "sites": [["Ca", "2g", 0, 0.5, 0.2497], ["Pd", "1a", 0, 0, 0], ["Pd", "2g", 0, 0.5, 0.6393], ["Ge", "1c", 0.5, 0.5, 0.5], ["Ge", "1d", 0, 0, 0.5], ["Ge", "2g", 0, 0.5, 0.8596], ["Si", "1b", 0.5, 0.5, 0]], "relaxed_in": "r²SCAN", "before_relaxation": {"source": "a calculated one from the Alexandria database", "space_group": "P-4m2", "cell": {"a": 4.126, "c": 11.179}, "sites": [["Ca", "2g", 0, 0.5, 0.2491], ["Pd", "1a", 0, 0, 0], ["Pd", "2g", 0, 0.5, 0.6386], ["Ge", "1c", 0.5, 0.5, 0.5], ["Ge", "1d", 0, 0, 0.5], ["Ge", "2g", 0, 0.5, 0.8597], ["Si", "1b", 0.5, 0.5, 0]]}}, "notes_on_the_results": {"notes": ["The formation energy is relative to fcc Ca, fcc Pd (ferromagnetic in r²SCAN, unlike the real metal; the moments lower that metal by about 10 meV per Pd atom), diamond Ge and diamond Si.", "No lower state came from starting with parallel spins."]}, "run_times": {"relaxation_and_ground_state": ["The learned potential PET-MAD, first guess at the structure, which DFT may not use (10 atoms): 19 s on 4 vCPUs (AMD EPYC).", "r²SCAN single point, 5 runs (10 atoms): from 11 s (196 k-points, light settings) to 36 s (432 k-points) on 4 vCPUs, summing to 1.7 min.", "r²SCAN relaxation (10 atoms, 196 k-points, 6 steps): 36 s on 4 vCPUs (AMD EPYC).", "r²SCAN single point with band energies (10 atoms, 256 k-points, bands at 115 k-points): 13 s on 16 vCPUs (AMD EPYC).", "Together these used 14 vCPU-minutes."]}}